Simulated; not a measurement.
{"formula": "Cs2SnI3Cl", "space_group": "Immm", "property": "Mössbauer parameters", "of": {"nucleus": "119Sn"}, "method": {"name": "r²SCAN+rVV10", "program": "dft", "known_error": "In our tests its isomer shifts missed 27 measured ones by 0.12 mm/s on average, and its splittings were typically a quarter off, and too large for tin(II)."}, "notes": ["The parameters are for atoms at rest. Velocities are for the γ ray of 23.87 keV. The splitting has the sign of eQVzz, for the excited level's tabulated quadrupole moment Q of −132 mb (Stone, IAEA, INDC(NDS)-0833, 2021).", "The isomer shift is against CaSnO₃ or SnO₂, from the density at the nucleus by a straight line that is fitted to the measured shifts of 27 sites. How well it ranks similar crystals hasn't been tested.", "Spin–orbit coupling is left out, which can move the gradients at and beside Sn and I. In our tests it moved some heavy elements' by next to nothing, and Bi's in Bi₂Se₃ by over half.", "Where the asymmetry is near 1, the signs and Vzz's axis say little.", "The remaining notes are on the crystal's structure and ground state.", "With spin–orbit coupling a gap in r²SCAN+rVV10 is usually too narrow, so it needn't be nearer the real one than the gap without."], "caution": "The crystal's structure or ground state is in some doubt; see the notes after the results.", "structure": {"cell": {"a": 5.522, "b": 6.098, "c": 19.31}, "sites": [["Cs", "4i", 0, 0, 0.3608], ["Sn", "2a", 0, 0, 0], ["I", "2d", 0.5, 0, 0.5], ["I", "4i", 0, 0, 0.1645], ["Cl", "2b", 0, 0.5, 0.5]], "relaxed_in": "r²SCAN+rVV10", "starting_structure": "a calculated one from the Alexandria database"}, "values": {"sites": {"Sn": {"isomer_shift_mm_per_s": 4.02, "quadrupole_splitting_mm_per_s": -0.37, "Vzz_1e21_V_per_m2": 4.06, "asymmetry": 0.81, "Vzz_axis": "along a (towards a neighbouring Cl)"}}}, "ground_state": {"method": "r²SCAN+rVV10", "program": "dft", "energy_above_hull_meV_per_atom": 31, "magnetic_order": "none"}, "notes_on_the_results": {"notes": ["By Löwdin's projections, Sn's valence shell holds 1.91 s and 1.62 p electrons, of which the p orbital along the axis of Vzz holds 0.48 electrons, and the two across it 0.57 each on average. These counts move charge from anions to cations, so they compare only between sites with like neighbours, and to about 0.03 electron. In our tests an imbalance of under 0.2 electron followed the gradient poorly. In a few test crystals an s electron was worth about +3.6 mm/s of shift, and a p electron −0.4.", "The remaining notes are on the crystal's structure and ground state.", "At its size, the gap in r²SCAN+rVV10 is typically 20 to 40% too narrow, by our tests, and can be under half the real one."]}, "run_times": {"this_property": ["r²SCAN+rVV10 single point with electric field gradients (7 atoms, 144 k-points): 39 s on 4 vCPUs (Intel Xeon).", "r²SCAN+rVV10 single point (7 atoms, 144 k-points): 38 s on 4 vCPUs (Intel Xeon).", "Together these used 5.1 vCPU-minutes."]}}